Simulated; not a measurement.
{"formula": "V6CrNi", "space_group": "Cmmm", "property": "electric field gradients and quadrupole couplings", "method": {"name": "r²SCAN", "program": "our DFT code", "known_error": "In our tests on 74 crystals, none a known magnet or with a U, 83 quadrupole couplings lay typically 10% from the measured ones, but small ones can be far off, and in four salts with nearly degenerate d orbitals Fe's Mössbauer splittings were mostly 1.6 to 3 times too large."}, "notes": ["The gradients are for atoms at rest. Vzz is the tensor's principal value of largest size. A coupling is the size of eQVzz/h, for the isotope's tabulated quadrupole moment Q (Stone, IAEA, INDC(NDS)-0833, 2021). A site's number counts its element's sites in the structure's order.", "The gradient at Ni is less sure than the known error says. In our repeats of gradients over 0.3 × 10²¹ V/m² that passed our other checks, our DFT code's and VASP's sizes differed by over a quarter at 17 of 48 sites of Ni and 12 of 44 of Ir, against 4% of all others.", "The gradients are those of the magnetic state, whose order, uneven filling of the orbitals or slight distortion can give a site a gradient or an asymmetry that the structure's symmetry forbids. Where it makes a site's atoms differ, the largest is given. An NQR line leaves out the hyperfine field of that order, which would split it.", "The remaining notes are on the crystal's structure and ground state.", "r²SCAN puts the magnetic metals Cr, Fe and Co too low in energy beside many of their compounds, so one that has been made can seem unstable, most of all where that element is among its competing phases."], "caution": "Some of these results are doubtful; see the notes after them.", "values": {"sites": {"V1": {"Vzz_1e21_V_per_m2": -0.63, "asymmetry": 0.91, "Vzz_axis": "at 63° to its shortest bond (to V)", "isotope": "51V", "quadrupole_coupling_size_MHz": 0.79, "highest_NQR_line_MHz": 0.154}, "V2": {"Vzz_1e21_V_per_m2": -0.8, "asymmetry": 0.62, "Vzz_axis": "along b", "isotope": "51V", "quadrupole_coupling_size_MHz": 1.0, "highest_NQR_line_MHz": 0.206}, "V3": {"Vzz_1e21_V_per_m2": -2.54, "asymmetry": 0.41, "Vzz_axis": "along a", "isotope": "51V", "quadrupole_coupling_size_MHz": 3.2, "highest_NQR_line_MHz": 0.673}, "Cr": {"Vzz_1e21_V_per_m2": 4.99, "asymmetry": 0.09, "isotope": "53Cr", "quadrupole_coupling_size_MHz": 18.1, "highest_NQR_line_MHz": 9.07}, "Ni": {"Vzz_1e21_V_per_m2": -2.03, "asymmetry": 0.55, "isotope": "61Ni", "quadrupole_coupling_size_MHz": 7.94, "highest_NQR_line_MHz": 4.17}}}, "structure": {"cell": {"a": 5.859, "b": 8.431, "c": 4.063}, "sites": [["V", "4e", 0.25, 0.25, 0], ["V", "4h", 0.2364, 0, 0.5], ["V", "4j", 0, 0.2529, 0.5], ["Cr", "2a", 0, 0, 0], ["Ni", "2b", 0.5, 0, 0]], "relaxed_in": "r²SCAN", "starting_structure": "a calculated one from the Alexandria database"}, "ground_state": {"method": "r²SCAN", "program": "our DFT code", "energy_above_hull_meV_per_atom": 49, "magnetic_order": "ferromagnetic", "kind_of_order_is_decided_in_this_method": false}, "notes_on_the_results": {"notes": ["By Löwdin's projections, V1's d orbitals hold 4.00 electrons, and dxy + dx²−y² − (dxz + dyz)/2 − dz² is +0.01, with z along the axis of Vzz; V2's d orbitals hold 3.98 electrons, and dxy + dx²−y² − (dxz + dyz)/2 − dz² is −0.11, with z along the axis of Vzz; V3's d orbitals hold 4.10 electrons, and dxy + dx²−y² − (dxz + dyz)/2 − dz² is −0.01, with z along the axis of Vzz. These counts move charge from anions to cations, so they compare only between sites with like neighbours, and to about 0.03 electron. A positive imbalance makes Vzz more positive, but uneven p orbitals, which aren't counted, often outweigh it.", "At Cr and Ni, a coarser mesh of k-points may change the gradient by up to a quarter, or by 0.04 × 10²¹ V/m² where it is small.", "Where the asymmetry is near 1, Vzz's sign and axis say little.", "The remaining notes are on the crystal's structure and ground state.", "The magnetic order is undecided, since the lowest states are too close to rank with confidence. DFT often gives a metal weak moments that the real one lacks, so this one's may not be real."]}, "run_times": {"this_property": ["Our DFT code, r²SCAN single point with electric field gradients, 2 runs (8 atoms, spin-polarised): 2.0 min (1,936 k-points) and 3.1 min (3,920 k-points) on 16 vCPUs (AMD EPYC).", "Our DFT code, r²SCAN single point (8 atoms, 864 k-points, spin-polarised): 59 s on 16 vCPUs (AMD EPYC).", "Together these used 97 vCPU-minutes."]}}